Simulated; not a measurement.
{"stack_from_the_bottom_up": "RuAl(110) | about 3 O atoms per nm² | RuAl(110)", "subject": "The electrical resistance and the adhesion of a join that holds foreign atoms, such as an etch, a precursor or the air leaves, as at the floor of a via in a chip's wiring.", "series": ["Conductors on both sides of about 3 O atoms per nm² (what changes is the conductor)", "RuAl(110) | about 3 O atoms per nm² | another conductor (what changes is that conductor, and with it the match of the lattices)", "O between two crystals of RuAl(110) (what changes is its amount)", "About 3 foreign atoms per nm² between two crystals of RuAl(110) (what changes is their element)"], "method": {"structure": "Plane-wave PAW r²SCAN in our DFT code, at 0 K, with a smooth cutoff centred on 540 eV and no spin–orbit coupling. The slab has 102 atoms and 63 Å², with vacuum beyond it and a dipole correction. Its crystals share one plane lattice, at which each bulk was relaxed along the normal. Each lead's outer planes keep that bulk's spacing, and the upper ones move as one block. The rest was relaxed with 12 k-points in the plane and 0.2 eV of Gaussian smearing, without spin.", "search": "The learned potentials PET-MAD-XS and PET-MAD proposed forms, in 720 relaxations and short anneals. Those varied each crystal's translation and twin, the foreign atoms' places, those of a compound's unlike atoms, and the number of each lead's atoms at its face (by whole formula units), which come from or go to its bulk. 4 of 4 independent searches ended within 0.01 J/m² of PET-MAD's lowest. r²SCAN relaxed 12 forms, and the lowest that kept both leads' crystals whole is given, whose start PET-MAD had put 0.10 J/m² over its own. The faces, their orientation and the repeat were chosen, and the foreign atoms were kept at the join and from forming a gas's molecules, so their loss wasn't tried.", "resistance": "Landauer transmission at zero bias between two semi-infinite perfect crystals, from plane-wave PAW DFT in our DFT code, in r²SCAN, PBEsol and LAK (the meta-GGA of Lebeda, Aschebrock and Kümmel), all on one structure. The junction's potential comes from a slab of 202 atoms, with about 15 Å or more of each crystal, k-points that span 38 Å or more, a Gaussian smearing of 0.1 eV and no search for lower electronic states. Each crystal's potential comes from a bulk run of its own. The plane waves fade out smoothly around 540 eV in r²SCAN, 510 eV in PBEsol and 570 eV in LAK. The conductance per area, G, is averaged over the electrons' energies at 300 K, with the atoms at rest, and is summed over 86 inequivalent k-points in r²SCAN, on a fixed mesh of 14×12. With G₁ and G₂ the perfect crystals' ballistic conductances, the specific resistance is 1/G − (1/G₁ + 1/G₂)/2, a formula that takes the arriving electrons' directions to be randomised. 1 fΩ m² is 10⁻¹⁵ Ω m².", "adhesion": "The work of separation is the least that was found for a cut at the join, with the foreign atoms free to take any place on either face, so a fast crack may need more. The leads' atoms only relax after each such move, though that can rebuild a face. None comes from or goes to the bulk on parting, so the faces keep any vacancies of the join. The potentials relaxed 686 partings, and r²SCAN their best 6. Those came from two independent searches, whose works differed by 0.02 J/m² (0.6%). They tried other places for the foreign atoms only in cuts that ran among them or within about a plane of the nearest, though then from any depth, and only relaxed the other cuts. Each half keeps the stack's plane lattice, and was shaken and relaxed by r²SCAN, with no other search for reconstructions. The energies are single points with 26 k-points and 0.15 eV of smearing, extrapolated to none, each with a search for lower electronic states, which tries other magnetic orders in r²SCAN only. PBEsol and RPBE use r²SCAN's structures, scaled evenly to their own mean volume of the two leads."}, "checks_and_errors": {"resistance": "This method missed its lab check. On sharp joins of 27 pairs of elemental metals, the main method differed from the resistances measured in cold, mostly sputtered multilayers by a factor of 1.8 on average, with 16 too high, and several off by over threefold. A magnet counted by a quarter of the sum of its two spins' resistances. Without the 4 pairs that mix most in those samples the mean factor was 1.6. Where two pairs' measurements differ by over 75%, it ordered them rightly 83% of the time. Through a layer of h-BN it was many orders of magnitude under the one measurement, whose transferred sheet may not have been in clean contact. We found no usable measurement for a conducting liner, a residue or a compound's join. As a second code, SIESTA with TBtrans repeated 88 of our smaller junctions in PBEsol, on the same structures and by the same formula. Of those, 53 had a liner or residue, and 81 were drawn at random. It gave no result on 2 more. It hadn't finished 2 more. Our DFT code's whole resistance differed from SIESTA's by a median 1.9%, and by at most 17%.", "adhesion": "Works of adhesion missed our lab check, on 12 similar pairs, nearly all with Cu. Clean cells at 0 K differed from the measurements, most of which were made hot, by 99% of their size on average (10 too high).", "our_tests_of_these_stacks": "In 12 stacks, longer leads with refined k-points moved the resistance by under 4%, but by 9% through graphene. In eight, denser k-points moved the work by under 1%. The structure is far less sure. Nearly tied forms have differed twofold in resistance. In ten such joins a repeat of 1.6 to 2 times the area, with nearly the same amount, changed the resistance by a median 11% and by up to 33%. It changed the work by a median 11% and by up to 43%, except that the weakest join's doubled. Those changes include any misses of the searches. In 12 drawn at random, a search of twice the effort from another seed ended over 0.01 J/m² lower twice and higher twice, by up to 0.09 J/m² (about 4% of a typical work). ", "limits": "A join with foreign atoms is in the lowest form that was found with the conductors' faces free to rearrange, and not as a process would leave it. Leads of one conductor are aligned or twinned, so their clean join has no ordinary grain boundary and little or no resistance, whereas two conductors' has its own. The repeat is too small for wide islands. Semilocal functionals can make an oxide or a halide conduct too well."}, "layers_in_r²SCAN": {"lower RuAl": {"crystal": "CsCl type", "surface_cells": 5, "principal_strains_in_the_plane_percent": [0.0, 0.0], "strain_along_the_normal_percent": 0.0}, "O": {"atoms": {"O": 2}, "atoms_per_nm2": 3.2, "range_of_their_heights_A": 2.18}, "upper RuAl": {"crystal": "CsCl type", "surface_cells": 5, "principal_strains_in_the_plane_percent": [0.0, 0.0], "strain_along_the_normal_percent": 0.0, "least_angle_between_its_closest_rows_and_those_of_the_crystal_below_deg": 0}, "the_conductor's_atoms_at_the_join_beyond_two_perfect_faces": 0}, "resistance": {"by_method": {"r²SCAN": {"specific_resistance_fOhm_m2": 0.578, "conductance_per_fOhm_m2": 0.761, "perfect_crystal's_ballistic_conductance_per_fOhm_m2": 1.36, "percent_of_channels_reflected": 44.0, "change_in_the_resistance_on_every_other_k_point_percent": 0.1}, "PBEsol": {"specific_resistance_fOhm_m2": 0.532, "conductance_per_fOhm_m2": 0.7907, "perfect_crystal's_ballistic_conductance_per_fOhm_m2": 1.36, "percent_of_channels_reflected": 42.1, "change_in_the_resistance_on_every_other_k_point_percent": 0.6}, "LAK": {"specific_resistance_fOhm_m2": 0.614, "conductance_per_fOhm_m2": 0.7398, "perfect_crystal's_ballistic_conductance_per_fOhm_m2": 1.35, "percent_of_channels_reflected": 45.4, "change_in_the_resistance_on_every_other_k_point_percent": 0.3}}, "range_across_methods_as_percent_of_their_mean": 14.2, "what_it_adds_to_a_via_of_10_by_10_nm_in_r²SCAN_ohm": 5.78}, "adhesion": {"the weakest cut": {"work_of_separation_J_m2": {"r²SCAN": 3.74, "PBEsol": 3.9, "RPBE": 2.95}, "O_atoms_on_each_half": {"lower": 2, "upper": 0}, "outer_layers_of_each_relaxed_half_ending_at_its_face": {"lower": "5 Al + 5 Ru / 5 Al + 5 Ru / 2 O", "upper": "5 Al + 5 Ru / 5 Al + 5 Ru / 5 Al + 5 Ru"}, "work_functions_of_the_parted_faces_in_r²SCAN_eV": {"lower half": 5.18, "upper half": 4.76}}}, "other_low_forms": [{"r²SCAN_energy_over_the_given_form_J_m2": 0.072, "r²SCAN_specific_resistance_fOhm_m2": 0.503, "spin": "Unlike the given form's, its transmission has moments of up to 0.2 μB.", "doubts": ["Some of these results are doubtful; see the notes after them."], "notes_on_the_results": {"doubts": ["In r²SCAN: the program warned of uncompensated moments."]}}, {"r²SCAN_energy_over_the_given_form_J_m2": 0.083, "r²SCAN_specific_resistance_fOhm_m2": 0.585}], "with_copper_for_comparison": {"Cu(111) | about 3 O atoms per nm² | Cu(111)": {"specific_resistance_fOhm_m2": {"r²SCAN": 0.345, "PBEsol": 0.337, "LAK": 0.352}, "work_of_separation_J_m2": {"r²SCAN": 2.54, "PBEsol": 2.65, "RPBE": 1.66}}}, "bonds_and_charges_in_r²SCAN": {"O": {"its_atoms": {"O": {"atoms": 2, "mean_bader_charge_e": -1.45, "mean_hirshfeld_moment_muB": 0.0}}, "their_neighbours": {"O-Al": {"shortest_A": 1.81, "within_2.24_A": {"for_each_atom": 2.0, "mean_A": 1.82}}, "O-Ru": {"shortest_A": 2.13, "within_2.53_A": {"for_each_atom": 4.0, "mean_A": 2.16}}}, "the_leads'_atoms_within_its_range_of_heights": {"Ru": {"atoms": 5, "mean_bader_charge_e": -1.74, "mean_hirshfeld_moment_muB": 0.01}, "Al": {"atoms": 5, "mean_bader_charge_e": 2.15, "mean_hirshfeld_moment_muB": 0.0}}, "the_leads'_atoms_that_it_touches_beyond_that_range": {"Al": {"atoms": 2, "mean_bader_charge_e": 2.25, "mean_hirshfeld_moment_muB": 0.0}, "Ru": {"atoms": 4, "mean_bader_charge_e": -1.48, "mean_hirshfeld_moment_muB": 0.0}}}, "the leads' deeper relaxed planes": {"lower RuAl": {"Al": {"atoms": 10, "mean_bader_charge_e": 2.12, "mean_hirshfeld_moment_muB": 0.0}, "Ru": {"atoms": 10, "mean_bader_charge_e": -2.16, "mean_hirshfeld_moment_muB": 0.0}}, "upper RuAl": {"Ru": {"atoms": 8, "mean_bader_charge_e": -2.23, "mean_hirshfeld_moment_muB": 0.01}, "Al": {"atoms": 9, "mean_bader_charge_e": 2.12, "mean_hirshfeld_moment_muB": 0.0}}}, "net_bader_charge_e_per_nm2": {"O": -4.6}}, "notes": ["From the bottom up, the repeat's layers of atoms around the O are 5 Al + 5 Ru / 5 Al + 5 Ru / 1 O / 5 Al + 5 Ru / 1 O / 5 Al + 5 Ru / 5 Al + 5 Ru, with 2.1, 1.1, 1.1, 1.1, 1.1 and 2.1 Å between their mean heights. The plane there that the fewest bonds between the leads' atoms cross has 91% as many as in the lower crystal, counting a bond as fading from 2.66 to 2.97 Å.", "r²SCAN found moments of up to 0.4 μB in the stack, 0.4 μB in the lower half and 0.4 μB in the upper half, counting the slab's far faces. The other methods' single points lost them, so those moments may be an artefact of r²SCAN."], "structure": {"about": "The relaxed slab. Its first 20 atoms and its next 20 are perfect crystal, which the lower and the upper lead continue.", "cell_A": [[7.3069, 0.0, 0.0], [2.4356, 8.6113, 0.0], [0.0, 0.0, 33.0]], "atoms_A": [["Al", 7.307, 2.583, 8.609], ["Al", 2.436, 6.028, 8.609], ["Al", 2.436, 0.861, 8.609], ["Al", 4.871, 4.306, 8.609], ["Al", 7.307, 7.75, 8.609], ["Ru", 4.871, 1.722, 8.609], ["Ru", 7.307, 5.167, 8.609], ["Ru", 0.0, 0.0, 8.609], ["Ru", 2.436, 3.445, 8.609], ["Ru", 4.871, 6.889, 8.609], ["Al", 6.089, 0.861, 6.5], ["Al", 1.218, 4.306, 6.5], ["Al", 3.653, 7.75, 6.5], ["Al", 3.653, 2.583, 6.5], ["Al", 6.089, 6.028, 6.5], ["Ru", 3.653, 0.0, 6.5], ["Ru", 6.089, 3.445, 6.5], ["Ru", 8.525, 6.889, 6.5], ["Ru", 1.218, 1.722, 6.5], ["Ru", 3.653, 5.167, 6.5], ["Ru", 1.215, 1.721, 23.517], ["Ru", 8.522, 6.888, 23.517], ["Ru", 6.086, 3.444, 23.517], ["Ru", 3.651, -0.001, 23.517], ["Ru", 3.651, 5.166, 23.517], ["Al", 6.086, 0.86, 23.517], ["Al", 6.086, 6.027, 23.517], ["Al", 3.651, 2.582, 23.517], ["Al", 3.651, 7.749, 23.517], ["Al", 1.215, 4.305, 23.517], ["Ru", -0.003, -0.001, 25.626], ["Ru", 7.304, 5.166, 25.626], ["Ru", 4.868, 1.721, 25.626], ["Ru", 4.868, 6.888, 25.626], ["Ru", 2.433, 3.444, 25.626], ["Al", 7.304, 7.749, 25.626], ["Al", 4.868, 4.305, 25.626], ["Al", 2.433, 0.86, 25.626], ["Al", 2.433, 6.027, 25.626], ["Al", 7.304, 2.582, 25.626], ["Al", 3.603, 7.716, 14.949], ["Al", 3.77, 2.724, 14.728], ["Al", 6.077, 5.986, 14.962], ["Al", 6.087, 0.852, 14.926], ["Al", 8.51, 4.313, 14.914], ["Ru", 8.475, 6.905, 14.939], ["Ru", 1.174, 1.707, 14.961], ["Ru", 3.655, 5.165, 14.942], ["Ru", 6.078, 8.549, 14.95], ["Ru", 6.121, 3.416, 14.962], ["Al", 2.435, 6.042, 12.834], ["Al", 2.445, 0.881, 12.804], ["Al", 4.894, 4.322, 12.809], ["Al", 7.311, 7.756, 12.81], ["Al", 7.314, 2.59, 12.825], ["Ru", 7.31, 5.171, 12.815], ["Ru", 0.012, 0.013, 12.832], ["Ru", 2.423, 3.458, 12.799], ["Ru", 4.881, 6.906, 12.846], ["Ru", 4.887, 1.707, 12.794], ["Al", 8.517, 4.311, 10.698], ["Al", 3.654, 7.745, 10.714], ["Al", 3.652, 2.583, 10.704], ["Al", 6.081, 6.029, 10.715], ["Al", 6.1, 0.851, 10.699], ["Ru", 6.088, 3.44, 10.704], ["Ru", 8.525, 6.889, 10.711], ["Ru", 1.218, 1.722, 10.703], ["Ru", 3.651, 5.167, 10.712], ["Ru", 3.653, 0.0, 10.701], ["Ru", 4.875, 6.855, 17.088], ["Ru", 2.416, 3.438, 17.137], ["Ru", 7.242, 0.029, 17.106], ["Ru", 7.272, 5.147, 17.114], ["Ru", 4.912, 1.677, 17.13], ["Al", 2.297, 5.868, 16.865], ["Al", 7.284, 2.585, 17.152], ["Al", 7.262, 7.686, 17.117], ["Al", 4.874, 4.267, 17.064], ["Al", 2.33, 0.715, 17.388], ["Ru", 3.64, 5.103, 19.275], ["Ru", 1.19, 1.736, 19.304], ["Ru", 8.479, 6.878, 19.297], ["Ru", 6.032, 3.435, 19.253], ["Ru", 6.134, 8.57, 19.297], ["Al", 8.468, 4.275, 19.245], ["Al", 6.088, 0.886, 19.312], ["Al", 6.084, 5.999, 19.278], ["Al", 3.631, 2.539, 19.291], ["Al", 3.755, 7.878, 19.523], ["Ru", 2.436, 3.463, 21.387], ["Ru", 7.292, 0.018, 21.437], ["Ru", 7.319, 5.177, 21.387], ["Ru", 4.868, 1.722, 21.419], ["Ru", 4.886, 6.87, 21.434], ["Al", 7.291, 2.606, 21.413], ["Al", 7.313, 7.751, 21.436], ["Al", 4.883, 4.303, 21.415], ["Al", 2.447, 0.882, 21.432], ["Al", 2.449, 6.041, 21.439], ["O", 3.043, 1.686, 16.032], ["O", 3.009, 6.858, 18.21]]}, "run_times": ["r²SCAN relaxation of a bulk crystal, in our DFT code (2 atoms): 9 s on 16 vCPUs (AMD EPYC).", "r²SCAN relaxation of the bulk crystals on their common plane lattice, in our DFT code (2 atoms): 12 s on 16 vCPUs (AMD EPYC).", "search for the stack's forms with the learned potentials PET-MAD-XS and PET-MAD, 4 runs (102 atoms): 1,053 to 1,308 s each on 16 vCPUs (AMD EPYC, Intel Xeon).", "r²SCAN relaxation of the stack, in our DFT code, 10 runs (100 to 102 atoms): 13 to 19 s each on one H200.", "r²SCAN single point of a strained bulk crystal, in our DFT code (2 atoms): 23 s on 16 vCPUs (AMD EPYC).", "r²SCAN relaxation of the stack, in our DFT code, 2 runs (102 atoms): 16 to 17 s each on one H100.", "r²SCAN single point, in our DFT code, 4 runs (40 to 102 atoms): 36 to 91 s each on one H200.", "r²SCAN single point, in our DFT code (102 atoms): 73 s on one H100.", "search for the weakest cut with the learned potentials PET-MAD-XS and PET-MAD, 2 runs (102 atoms): 127 to 128 s each on 16 vCPUs (AMD EPYC).", "r²SCAN relaxation of one of the parted halves, in our DFT code, 12 runs (40 to 62 atoms): 41 to 79 s each on 16 vCPUs (AMD EPYC).", "PBEsol relaxation of a bulk crystal, in our DFT code (2 atoms): 9 s on 16 vCPUs (AMD EPYC).", "PBEsol single point, in our DFT code, 3 runs (40 to 102 atoms): 12 to 21 s each on one H200.", "RPBE relaxation of a bulk crystal, in our DFT code (2 atoms): 14 s on 16 vCPUs (AMD EPYC).", "RPBE single point, in our DFT code, 3 runs (40 to 102 atoms): 14 to 20 s each on one H200.", "r²SCAN transmission in our DFT code, 3 runs (202 atoms): 78 to 176 s each on one H200.", "PBEsol transmission in our DFT code (202 atoms): 62 s on one H200.", "LAK transmission in our DFT code (202 atoms): 76 s on one H200."]}